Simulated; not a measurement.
{"formula": "NbV5(PO4)6", "space_group": "P1", "property": "refractive index and optical absorption", "method": {"name": "r²SCAN+U by independent particles, moved to HSE06's gap, without excitons, local fields, phonons or spin–orbit coupling", "program": "dft", "known_error": "We have no test on magnets, and in our tests on 54 other crystals with direct gaps over 1.2 eV, it missed the refractive index measured below the gap by 3% on average."}, "notes": ["In a magnet one shift for all transitions is crude, and those within an ion's own shell, which colour many such crystals, are missing.", "HSE06 can hold up moments and open a false gap in a compound that is really a metal, as many with one d electron or a mixed valence are.", "The onsets share the error of HSE06's gap. In our tests on seven magnetic oxides of Ti or V, HSE06's gap was 0.9 to 2.2 eV wider than the measured one.", "Coordinates of k are in the reciprocal axes of the conventional cell.", "The remaining notes are on the crystal's structure and ground state.", "In our tests on oxides, the gap in r²SCAN with a U missed measured ones by 0.5 eV on average, and was about as often too wide as too narrow.", "r²SCAN+U can choose the wrong magnetic order, or give one to a crystal that really has none.", "With a U, an order of the d orbitals can distort a crystal far more than it really does."], "caution": "Some of these results are doubtful; see the notes after them.", "values": {"refractive_index_at_long_wavelengths": 1.85, "electronic_permittivity": 3.42, "refractive_index_at_589_nm": 2.02, "refractive_index_at_589_nm_by_polarisation": {"at 56° from a": 1.91, "at 58° from b": 1.95, "at 35° from b": 2.2}, "birefringence_at_long_wavelengths": 0.119, "birefringence_at_589_nm": 0.296, "abbe_number": null, "onset_of_direct_absorption_at_1_per_μm_eV": 2.07, "onset_above_band_gap_eV": 0.21, "onset_of_direct_absorption_at_10_per_μm_eV": 2.62, "direct_absorption_at_589_nm_per_μm": 1.7, "efficiency_of_an_ideal_solar_cell_0.5_μm_thick_by_direct_absorption_percent": 15.7}, "structure": {"cell": {"a": 8.506, "b": 8.519, "c": 8.565, "alpha": 60.5, "beta": 60.68, "gamma": 60.69}, "sites": [["Nb", "1a", 0, 0, 0], ["V", "1a", 0.1444, 0.1447, 0.1454], ["V", "1a", 0.2839, 0.2876, 0.2855], ["V", "1a", 0.5007, 0.5034, 0.5041], ["V", "1a", 0.6437, 0.6443, 0.645], ["V", "1a", 0.7849, 0.7817, 0.785], ["P", "1a", 0.1023, 0.6807, 0.3968], ["P", "1a", 0.1865, 0.5944, 0.8907], ["P", "1a", 0.3977, 0.1036, 0.6822], ["P", "1a", 0.5931, 0.8906, 0.1877], ["P", "1a", 0.6807, 0.3965, 0.1041], ["P", "1a", 0.8901, 0.1865, 0.5951], ["O", "1a", 0.0304, 0.6409, 0.8234], ["O", "1a", 0.0523, 0.2046, 0.4032], ["O", "1a", 0.0811, 0.8826, 0.2336], ["O", "1a", 0.1333, 0.7571, 0.963], ["O", "1a", 0.1442, 0.533, 0.3202], ["O", "1a", 0.2005, 0.4022, 0.0517], ["O", "1a", 0.2347, 0.0792, 0.8842], ["O", "1a", 0.2588, 0.6492, 0.4557], ["O", "1a", 0.3234, 0.1468, 0.5339], ["O", "1a", 0.3805, 0.5928, 0.7354], ["O", "1a", 0.4004, 0.0526, 0.2064], ["O", "1a", 0.455, 0.2598, 0.6552], ["O", "1a", 0.5309, 0.3244, 0.1415], ["O", "1a", 0.555, 0.9061, 0.7005], ["O", "1a", 0.5893, 0.7329, 0.3823], ["O", "1a", 0.6378, 0.828, 0.0314], ["O", "1a", 0.6516, 0.451, 0.2605], ["O", "1a", 0.6998, 0.5539, 0.9066], ["O", "1a", 0.7332, 0.3809, 0.5918], ["O", "1a", 0.7566, 0.9616, 0.1375], ["O", "1a", 0.8278, 0.0286, 0.6381], ["O", "1a", 0.8835, 0.2338, 0.0784], ["O", "1a", 0.9061, 0.6969, 0.5525], ["O", "1a", 0.9615, 0.1341, 0.7581]], "relaxed_in": "r²SCAN+U (U = 1 eV on V)", "starting_structure": "a calculated one from the Materials Project"}, "ground_state": {"method": "r²SCAN+U", "program": "dft", "energy_above_hull_meV_per_atom": 20, "magnetic_order": "ferrimagnetic", "kind_of_order_is_decided_in_this_method": false}, "notes_on_the_results": {"notes": ["Every transition is moved up by 0.86 eV, which makes the least direct gap 1.86 eV, as in HSE06. That is also its band gap.", "The transition across r²SCAN+U's least direct gap, at the zone-boundary point k = (0.5, 0.5, 0), is forbidden or nearly so: its Kane energy 2|p|²/m is under 0.01 eV. No transition at that point up to 3.0 eV higher has a mean Kane energy of 1 eV.", "The polarisations' onsets lie close together: their spread, from where one reaches 1 per μm to where all do, is 0.06 eV.", "Up to 9 eV, the mean ε₂, smoothed by 0.1 eV, has peaks of 1.8 at 2.7 eV, 1.9 at 5.3 eV, 1.6 at 6.0 eV and 1.7 at 7.1 eV.", "Light of 589 nm lies above the direct gap, so the index there is the real part of a complex one, which we haven't tested and which can change fast with the wavelength. The mean index rises by 0.1589 from 656 to 486 nm, for an Abbe number of 6.4, which doesn't count, since the crystal absorbs at or near those wavelengths.", "Sunlight (AM1.5G) offers 17.9 mA/cm² above the band gap of 1.86 eV, of which a film 500 nm thick on a mirror, with no reflection at its front, absorbs 11.0. With only the radiative loss of a perfect absorber with that gap, a film's efficiency would be 15.7%.", "The remaining notes are on the crystal's structure and ground state.", "The crystal's structure is within 0.1 Å of space group R3.", "The crystal's relaxation began in space group R3 with 36 atoms in the primitive cell, and didn't keep that symmetry.", "The magnetic order is undecided, since the lowest states are too close to rank with confidence."]}, "run_times": {"this_property": ["HSE06 single point with band energies (36 atoms, 3×3×3 k-mesh, bands at 8 k-points, spin-polarised): 3.4 min on 32 vCPUs (AMD EPYC).", "r²SCAN+U single point with independent-particle optics (36 atoms, 120 k-points, 60-point k-mesh for the optics, 257 bands, k·p interpolation between the k-points, spin-polarised): 4.4 min on 16 vCPUs (AMD EPYC).", "r²SCAN+U single point with independent-particle optics (36 atoms, 120 k-points, 1 k-point for the optics, 75 empty bands, spin-polarised): 7.0 min on 16 vCPUs (AMD EPYC).", "Together these used 4.9 vCPU-hours."]}}